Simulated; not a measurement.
{"formula": "RbPbIO6", "space_group": "P6_322", "property": "elastic stiffness", "method": {"name": "r²SCAN, from the stresses under strains of about 1% with the atoms relaxed, at 0 K", "program": "dft", "known_error": "In our tests of r²SCAN on semiconductors and insulators without moments, the bulk modulus was typically 6% from the measured one (167 crystals), and the shear modulus 4%, mostly too high (57)."}, "notes": ["The constants are the independent ones, in Voigt's notation, with x along a and y in the plane of a and b.", "The first three moduli are a polycrystal's, as Hill's means of Reuss's and Voigt's bounds, and they give the sound speeds and the Debye temperature. The hydrostatic bulk modulus is a single crystal's, in the limit of zero pressure. The minimum conductivity is Cahill's estimate of what vibrations alone would carry in the same solid fully disordered, at high temperature, and isn't the crystal's.", "An elastically stable crystal can still have unstable vibrations.", "The values leave out spin–orbit coupling.", "The remaining notes are on the crystal's structure and ground state.", "The gap in r²SCAN is typically 20 to 30% too narrow, by our tests."], "caution": "Some of these results are doubtful; see the notes after them.", "values": {"bulk_modulus_GPa": 46.4, "shear_modulus_GPa": 20.1, "young_modulus_GPa": 52.7, "poisson_ratio": 0.31, "elastically_stable": true, "elastic_constants_GPa": {"C11": 128, "C12": 78.9, "C13": 17.5, "C33": 38.9, "C44": 13.2}, "density_g_per_cm3": 5.29, "hydrostatic_bulk_modulus_GPa": 34.7, "bulk_modulus_bounds_GPa": [34.7, 58.2], "shear_modulus_bounds_GPa": [17.9, 22.3], "universal_anisotropy_index": 1.9, "bulk_over_shear_modulus": 2.31, "young_moduli_along_x_y_z_GPa": [78.7, 78.7, 35.9], "linear_compressibilities_along_x_y_z_per_TPa": [2.87, 2.87, 23.1], "longitudinal_sound_speed_km_per_s": 3.72, "transverse_sound_speed_km_per_s": 1.95, "mean_sound_speed_km_per_s": 2.18, "debye_temperature_K": 248, "minimum_lattice_thermal_conductivity_W_per_m_K": 0.62}, "structure": {"cell": {"a": 5.469, "c": 12.496}, "sites": [["Rb", "2a", 0, 0, 0], ["Pb", "2c", "1/3", "2/3", 0.25], ["I", "2d", "1/3", "2/3", 0.75], ["O", "12i", 0.039, 0.3994, 0.8387]], "relaxed_in": "r²SCAN", "starting_structure": "a calculated one from the Materials Project"}, "ground_state": {"method": "r²SCAN", "program": "dft", "energy_above_hull_meV_per_atom": 33, "magnetic_order": "none"}, "notes_on_the_results": {"notes": ["The crystal is so anisotropic that its polycrystal's bulk modulus, and what follows from that, is only a rough guide."]}, "run_times": {"this_property": ["r²SCAN relaxation in a fixed cell for the elastic constants, 5 runs (18 atoms, 81 k-points): from 6 s (1 step) to 32 s (6 steps) on 16 vCPUs (AMD EPYC), summing to 1.7 min."]}}